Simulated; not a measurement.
{"property": "core-level binding energies and their shifts (XPS)", "surface": "amorphous Al₂O₃ with 7.2 OH per nm²", "species": "InCl3 (indium trichloride), adsorbed whole. 1 of its Cl is bonded to 1 Al of the surface; its In is bonded to 3 O of the surface. Within the slab 1 O–H bond opened and 1 O–H bond formed.", "structure_from": "r²SCAN+rVV10 in our DFT code relaxed it, after a search with a learned potential. It's the lowest structure found in which the adsorbate stays whole, and its reactions, which may lead lower, weren't searched for. In that functional it lies at -2.46 eV from the clean slab and the free adsorbate.", "series": ["Core levels after adsorption of the compounds MCl3 on amorphous Al₂O₃ with 7.2 OH per nm², changing the central atom M", "Core levels after adsorption of InCl3 on hydroxylated amorphous oxides, changing the oxide"], "slab": "The slab was cut from a glass that the learned potential PET-MAD-S 1.6 quenched from the melt, and that r²SCAN+rVV10 relaxed to zero stress. Its lower part is held, and carries three split water molecules. That potential placed the water, and annealed the slab, and r²SCAN+rVV10 then chose among several forms. Here its cell has 36 Al, 61 O, 14 H, In and 3 Cl in all, on 1.11 nm², which makes 0.90 of the added species per nm². This is one patch of 1.1 nm² of one glass, whose sites differ from each other and from other patches'. The clean face is metastable, as a rearranged form of a slab of 111 atoms lies about 1.0 eV lower in r²SCAN+rVV10.", "definition": "A binding energy is the energy that takes one electron out of that atom's core shell, with the other electrons relaxed and the nuclei held, as in the main line of an X-ray photoelectron spectrum (XPS). It counts from the clean face's vacuum level, with the substrate's own lines held where they are on the clean face, as spectra are aligned in practice. A measured spectrum counts from the sample's Fermi level, and so lies several eV lower, so it's the distances between the lines here, the substrate's included, that compare with one. A shift is this line less the other, so that a positive one is a higher binding energy. Its initial-state part is the change in the depth of the shell's Kohn–Sham level without a hole, and its final-state part is the rest, which is negative where the hole is better screened. Satellites, multiplets and vibrations are left out.", "method": "Plane-wave PAW DFT in VASP 6.6.1, in r²SCAN, HSE06 and PBEsol, all on that one structure, with a cutoff of 450 eV, real-space projectors, Gaussian smearing of 0.05 eV, the Γ point, and the Coulomb kernel cut off across the vacuum. The PAW files are Al_GW, O, H, In_d and Cl_GW. Each energy is the difference of two self-consistent total energies, with and without the hole (ΔSCF). The hole is spherical and has no spin, and the rest of the core is frozen. The runs have no spin. The electron leaves the slab. Our own classical correction turns the thin slab, with a hole in every cell, into a thick solid with one hole. It treats the hole as a charge in a layered dielectric (after Komsa and Pasquarello, Phys. Rev. Lett. 110, 095505, 2013), whose permittivity is the slab's own answer to a field in r²SCAN. With a hole the bands' fillings are held, with few or no empty bands, so VASP's warnings of too few bands and of their order are expected. The energy is minimised until a step gains under 3 meV, or for at most 16 steps (twice, if those still gain over 30), in PBEsol from the ground state's orbitals, and then in each other functional from the last one's. That aims at the state which grows out of the ground state, though where the hole pulls an empty level down, electrons can drift into it. Charges are Bader's, from critic2, and count the hole's own. They're only a rough guide to a shift, since a hole makes its atom's basin swell, and the border between two atoms of one element moves easily. So a species' gain of Bader electrons overstates what the hole draws from the slab, most of all where its atom is bonded to the surface. A bond here is a distance within about 0.4 Å of the sum of two covalent radii.", "scale": "The calculation gives only differences, so each functional is made to match one measured line of each element, which no shift depends on: In 3d5/2 at 443.9 eV from the Fermi level in indium (as given by the X-Ray Data Booklet), with HSE06 made to match r²SCAN on InMe3 gas instead; Cl 2p3/2 at 207.39 eV in HCl gas (as given by Beach, 1985); O 1s at 539.9 eV in H2O gas (as given by Ozaki et al., 2016); Al 2p3/2 at 72.7 eV from the Fermi level in aluminium (as given by Preobrajenski et al., 2021), with HSE06 made to match r²SCAN on AlCl3 gas instead. ", "known_errors": "Our lab check was on OH, water and small molecules on oxides, half of them on TiO₂. r²SCAN missed 14 measured shifts between two lines of one element in one sample by 0.30 eV on average, or 11% of their mean size (HSE06 by 0.31 eV and PBEsol by 0.29 eV), and by 1.1 at most, and had the right sign in 14 of the 14 of 0.2 eV or more. It missed 4 distances between lines of unlike elements by 0.34 eV on average, or 0.16% (HSE06 by 0.26 eV and PBEsol by 0.53 eV), and by 0.5 at most. That met our own marks. It had no case like this one, with such a species on this sort of substrate, so these values' errors may be larger. The scale of In and Al is set in a metallic crystal, and carries over to other materials less well. On such scales r²SCAN's binding energies of gases were off from measurements by -0.1 to +0.1 eV for Sn, -1.2 to -0.3 eV for Ti, -1.1 to -0.3 eV for Cr, +0.3 to +0.4 eV for Fe and +0.2 to +0.9 eV for Co (at most 0.3%), and no other element was tested. A distance between such a line and another element's has that error too, and shifts between like compounds should be surer. On the molecules by which we chose the PAW files, r²SCAN's shifts differed on average from those of all-electron PySCF, whose whole core relaxes, by 0.04 eV for In (2%; 3 molecules; 0.08 eV in the final-state part alone), 0.09 eV for Cl (3%; 7 molecules; 0.03 eV in the final-state part alone), 0.03 eV for O (2%; 8 molecules; 0.05 eV in the final-state part alone) and 0.15 eV for Al (6%; 6 molecules; 0.09 eV in the final-state part alone). In tests on a few insulators and semiconductors, a line moved by 0.03 eV on average and 0.16 at most with the holes twice as far apart, at the same coverage (21 holes, in PBEsol); by 0.03 eV on average and 0.10 at most with a thicker slab (9 holes, in PBEsol); by 0.01 eV on average and 0.08 at most with a finer k-mesh (15 holes, in PBEsol); by 0.03 eV on average and 0.13 at most with a cutoff of 600 eV and exact projectors (9 holes, in r²SCAN). Between our thin slabs of one compound, the distance of the substrate's own lines from each other varies by up to about 0.4 eV (0.7 in SrTiO₃). No shift of a surface species from a free molecule was checked against measurements, and such a one also has the error of the face's vacuum level. The lines are for this coverage, and include the field of the species in the other cells. In three PBEsol tests outside metals, a quarter of the coverage moved a line by 0.14 to 0.37 eV, or 14 to 27% of the species' change to the vacuum level. A line also depends on its structure: bonds 0.02 Å shorter moved one molecule's Hf 4f by 0.22 eV.", "not_calculated": "The lines of 2 further sorts of atom in or beside the species.", "substrate": {"about": "Its own lines are of a hole on one atom near the clean slab's middle, which is only 5 Å under its outermost atoms, moved by their initial-state shifts to the mean of that element's atoms there.", "binding_energy_eV": {"Al 2p3/2": {"r²SCAN": 79.2, "HSE06": 79.16, "PBEsol": 78.93}, "O 1s": {"r²SCAN": 536.03, "HSE06": 535.99, "PBEsol": 536.04}}, "standard_deviation_of_those_atoms'_levels_in_r²SCAN_eV": {"Al": 0.38, "O": 0.44}, "electronic_permittivity_in_the_slab's_middle_in_r²SCAN": 2.8, "change_of_the_vacuum_level_from_the_clean_face's_in_r²SCAN_eV": 1.1}, "lines": [{"line": "In 3d5/2", "atom": "In1", "which_is": "In in InCl3, bonded to 3 Cl, and to 3 O of the surface", "atoms_like_it_with_itself": 1, "bond_lengths_ang": {"Cl": [2.36, 2.45, 2.66], "surface O": [2.19, 2.33, 2.39]}, "height_over_the_clean_face's_outermost_heavy_atom_ang": 0.2, "binding_energy_eV": {"r²SCAN": 450.45, "HSE06": 450.5, "PBEsol": 450.23}, "shifts": [{"from": "free InCl3's In bonded to 3 Cl", "eV": {"r²SCAN": -2.84, "HSE06": -2.84, "PBEsol": -2.93}, "initial-state_part_in_r²SCAN_eV": -1.84, "final-state_part_in_r²SCAN_eV": -1.0}], "in_r²SCAN": {"bader_charge_without_and_with_the_hole_e": [1.82, 2.19], "species'_gain_of_bader_electrons_with_the_hole": 0.26, "correction_for_the_hole's_images_already_included_eV": 3.03}}, {"line": "Cl 2p3/2", "atom": "Cl2", "which_is": "Cl in InCl3, bonded to In, and to Al of the surface", "atoms_like_it_with_itself": 1, "bond_lengths_ang": {"In": [2.66], "surface Al": [2.31]}, "height_over_the_clean_face's_outermost_heavy_atom_ang": 0.3, "binding_energy_eV": {"r²SCAN": 203.59, "HSE06": 203.59, "PBEsol": 203.58}, "shifts": [{"from": "free InCl3's Cl bonded to In", "eV": {"r²SCAN": -2.34, "HSE06": -2.33, "PBEsol": -2.38}, "initial-state_part_in_r²SCAN_eV": -1.51, "final-state_part_in_r²SCAN_eV": -0.83}], "in_r²SCAN": {"bader_charge_without_and_with_the_hole_e": [-0.74, 0.01], "species'_gain_of_bader_electrons_with_the_hole": 0.17, "correction_for_the_hole's_images_already_included_eV": 3.0}}, {"line": "Cl 2p3/2", "atom": "Cl3", "which_is": "Cl in InCl3, bonded to In", "atoms_like_it_with_itself": 1, "bond_lengths_ang": {"In": [2.36]}, "height_over_the_clean_face's_outermost_heavy_atom_ang": 2.5, "binding_energy_eV": {"r²SCAN": 202.96, "HSE06": 202.97, "PBEsol": 202.99}, "shifts": [{"from": "free InCl3's Cl bonded to In", "eV": {"r²SCAN": -2.97, "HSE06": -2.95, "PBEsol": -2.96}, "initial-state_part_in_r²SCAN_eV": -2.15, "final-state_part_in_r²SCAN_eV": -0.82}], "in_r²SCAN": {"bader_charge_without_and_with_the_hole_e": [-0.6, 0.1], "species'_gain_of_bader_electrons_with_the_hole": 0.16, "correction_for_the_hole's_images_already_included_eV": 3.25}}, {"line": "Cl 2p3/2", "atom": "Cl4", "which_is": "Cl in InCl3, bonded to In", "atoms_like_it_with_itself": 1, "bond_lengths_ang": {"In": [2.45]}, "height_over_the_clean_face's_outermost_heavy_atom_ang": -0.1, "binding_energy_eV": {"r²SCAN": 203.3, "HSE06": 203.3, "PBEsol": 203.31}, "shifts": [{"from": "free InCl3's Cl bonded to In", "eV": {"r²SCAN": -2.62, "HSE06": -2.62, "PBEsol": -2.64}, "initial-state_part_in_r²SCAN_eV": -1.61, "final-state_part_in_r²SCAN_eV": -1.01}], "in_r²SCAN": {"bader_charge_without_and_with_the_hole_e": [-0.66, 0.04], "species'_gain_of_bader_electrons_with_the_hole": 0.18, "correction_for_the_hole's_images_already_included_eV": 2.98}}, {"line": "O 1s", "atom": "O5", "which_is": "surface O bonded to H and 2 Al, and to In of the species", "atoms_like_it_with_itself": 1, "bond_lengths_ang": {"H": [1.0], "Al": [1.87, 1.95], "species In": [2.39]}, "hydrogen_bonds": ["donated to O, 1.76 Å from the H"], "height_over_the_clean_face's_outermost_heavy_atom_ang": -1.3, "binding_energy_eV": {"r²SCAN": 537.36, "HSE06": 537.34, "PBEsol": 537.29}, "shifts": [{"from": "the substrate's own line", "eV": {"r²SCAN": 1.33, "HSE06": 1.35, "PBEsol": 1.25}, "initial-state_part_in_r²SCAN_eV": 1.12, "final-state_part_in_r²SCAN_eV": 0.21}], "in_r²SCAN": {"bader_charge_without_and_with_the_hole_e": [-1.5, -0.92], "correction_for_the_hole's_images_already_included_eV": 2.86}}, {"line": "Al 2p3/2", "atom": "Al6", "which_is": "surface Al bonded to 5 O, and to Cl of the species", "atoms_like_it_with_itself": 1, "bond_lengths_ang": {"O": [1.85, 1.85, 1.9, 1.95, 2.11], "species Cl": [2.31]}, "height_over_the_clean_face's_outermost_heavy_atom_ang": -1.9, "binding_energy_eV": {"r²SCAN": 79.85, "HSE06": 79.81, "PBEsol": 79.53}, "shifts": [{"from": "the substrate's own line", "eV": {"r²SCAN": 0.65, "HSE06": 0.66, "PBEsol": 0.59}, "initial-state_part_in_r²SCAN_eV": 0.69, "final-state_part_in_r²SCAN_eV": -0.04}], "in_r²SCAN": {"bader_charge_without_and_with_the_hole_e": [2.51, 2.89], "correction_for_the_hole's_images_already_included_eV": 2.81}}, {"line": "O 1s", "atom": "O7", "which_is": "surface O bonded to H and 2 Al", "atoms_like_it_with_itself": 1, "bond_lengths_ang": {"H": [1.0], "Al": [1.79, 1.8]}, "hydrogen_bonds": ["donated to O, 1.74 Å from the H"], "height_over_the_clean_face's_outermost_heavy_atom_ang": -2.5, "binding_energy_eV": {"r²SCAN": 537.9, "HSE06": 537.89, "PBEsol": 537.8}, "shifts": [{"from": "the substrate's own line", "eV": {"r²SCAN": 1.87, "HSE06": 1.9, "PBEsol": 1.76}, "initial-state_part_in_r²SCAN_eV": 1.27, "final-state_part_in_r²SCAN_eV": 0.6}], "in_r²SCAN": {"bader_charge_without_and_with_the_hole_e": [-1.55, -0.91], "correction_for_the_hole's_images_already_included_eV": 2.73}}, {"line": "O 1s", "atom": "O8", "which_is": "surface O bonded to 3 Al, and to In of the species", "atoms_like_it_with_itself": 1, "bond_lengths_ang": {"Al": [1.85, 1.85, 1.94], "species In": [2.33]}, "height_over_the_clean_face's_outermost_heavy_atom_ang": -1.8, "binding_energy_eV": {"r²SCAN": 535.93, "HSE06": 535.91, "PBEsol": 535.98}, "shifts": [{"from": "the substrate's own line", "eV": {"r²SCAN": -0.1, "HSE06": -0.09, "PBEsol": -0.06}, "initial-state_part_in_r²SCAN_eV": 0.07, "final-state_part_in_r²SCAN_eV": -0.17}], "in_r²SCAN": {"bader_charge_without_and_with_the_hole_e": [-1.6, -0.94], "correction_for_the_hole's_images_already_included_eV": 2.82}}], "agreement_of_the_functionals": {"shifts_whose_sign_they_agree_on": 7, "shifts_whose_sign_they_disagree_on": 0, "other_shifts_within_0.1_eV_of_zero_in_one_or_more": 1, "their_mean_span": "0.06 eV, or 4% of the shifts' mean size"}, "clean_face's_top_atoms'_binding_energies_in_r²SCAN_eV": ["O bonded to H and 2 Al, 1.3 Å deep: 537.32", "O bonded to H and 2 Al, 2.4 Å deep: 537.54", "Al bonded to 5 O, 1.4 Å deep: 79.40", "Al bonded to 5 O, 3.2 Å deep: 79.84", "O bonded to H and Al, 0.0 Å deep: 536.31", "O bonded to H and Al, 0.5 Å deep: 537.19", "O bonded to H and 3 Al, 2.9 Å deep: 537.35", "Al bonded to 6 O, 2.8 Å deep: 79.67", "O bonded to 3 Al, 2.8 Å deep: 535.97", "O bonded to 3 Al, 2.8 Å deep: 536.76", "Al bonded to 4 O, 3.0 Å deep: 79.31", "O bonded to 2 Al, 2.5 Å deep: 535.84"], "structure": {"about": "In Å, with z along the outward normal. The atoms with lines are numbered, and the rest of the species and the slab's nearest atoms follow.", "cell_ang": [[10.363, 0.0, 0.0], [-0.074, 10.699, 0.0], [0.0, 0.0, 24.0]], "atoms": ["In1 0.00 0.00 0.00", "Cl2 -2.62 0.43 0.15", "Cl3 0.05 0.15 2.35", "Cl4 2.37 0.55 -0.29", "O5 -0.65 1.75 -1.48", "Al6 -2.14 0.64 -2.10", "O7 3.30 -1.30 -2.70", "O8 -0.97 -0.80 -1.96", "H -0.92 2.62 -1.08", "H 2.38 -1.67 -2.57", "Al 4.22 -2.46 -3.70", "Al 2.92 0.42 -3.05", "Al -0.48 -2.57 -1.76", "O -3.65 -0.31 -2.60", "Al 0.28 1.99 -3.09", "O -3.17 2.14 -2.61", "Al -0.08 -0.69 -3.68", "O -1.10 0.91 -3.92", "O 0.32 -2.16 -0.22", "O 0.80 -2.16 -3.09", "H 1.60 3.12 -1.42", "Al -4.52 1.14 -3.15", "O -1.95 -1.90 -4.19", "H 3.61 2.93 -0.19", "O 2.98 -3.57 -4.15", "O 1.19 0.44 -3.02", "O -0.85 3.60 -3.49", "O -1.22 4.30 -0.64", "O 5.22 -1.44 -4.71", "O 1.70 2.97 -2.37", "H 0.59 -2.69 0.52", "O 3.17 0.64 -4.84"]}, "run_times": ["the ground state of a slab in VASP, in PBEsol and then r²SCAN and then HSE06, with its answer to a field (115 atoms): 942 s on 16 vCPUs (AMD EPYC).", "a core hole of a slab in VASP, in PBEsol and then r²SCAN and then HSE06, 8 runs (115 atoms): 343 to 699 s each on 16 vCPUs (AMD EPYC, Intel Xeon)."]}